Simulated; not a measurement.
{"material": "amorphous Si₅₁B₃₉P₁₀ oxide", "nominal_atomic_percent": {"B": 13.66, "O": 64.97, "P": 3.5, "Si": 17.86}, "how_its_cells_were_made": "The learned potential PET-MAD-S 1.6 cooled 6 melts of about 100 atoms (starting temperature 4000 to 4500 K) at 110 to 120 K/ps, with its pressure corrected to DFT's, to 45% of their starting temperature, and then to 300 K in a few ps. VASP, in r²SCAN+rVV10 without spin, then relaxed each glass's atoms and volume at 0 K. Springs kept the hot anions from pairing. So fast a quench leaves more disorder than a real glass has, and the composition may really crystallise or unmix.", "cell": "Number 1 of 6. One cell's values scatter about the glass's.", "atoms_in_the_cell": {"B": 14, "O": 67, "P": 4, "Si": 18}, "structure": {"method": "A learned potential's quench, last relaxed in r²SCAN+rVV10 by our DFT code.", "cubic_cell_side_angstrom": 11.094, "positions_angstrom": {"B": [[7.7, 5.45, 6.35], [9.19, 7.75, 3.06], [0.21, 7.22, 4.18], [2.84, 5.48, 7.73], [2.37, 6.89, 0.64], [2.45, 7.32, 3.03], [6.44, 0.92, 9.47], [3.17, 7.95, 7.5], [6.98, 0.41, 2.93], [0.84, 8.71, 7.18], [2.41, 3.43, 3.58], [10.39, 3.74, 10.96], [6.09, 6.44, 10.06], [0.75, 10.71, 2.4]], "O": [[0.76, 6.41, 5.26], [8.31, 0.13, 3.02], [10.17, 2.07, 7.93], [4.39, 1.59, 1.49], [4.09, 10.1, 0.82], [3.62, 6.71, 7.67], [5.83, 0.58, 10.65], [3.93, 8.92, 6.89], [10.73, 6.63, 9.66], [2.0, 6.1, 10.73], [6.0, 6.25, 3.45], [5.86, 3.62, 9.27], [11.03, 0.61, 5.9], [0.3, 4.17, 10.14], [4.88, 5.86, 10.29], [1.05, 7.61, 3.2], [3.54, 4.45, 8.43], [2.66, 6.47, 1.88], [9.59, 8.95, 2.39], [6.98, 5.19, 7.46], [8.58, 3.65, 8.9], [6.79, 1.93, 6.25], [1.65, 2.25, 6.99], [9.99, 7.45, 4.22], [9.95, 4.6, 3.53], [10.71, 0.11, 1.86], [7.66, 1.46, 9.43], [6.31, 3.86, 4.44], [5.73, 0.61, 8.34], [2.73, 5.07, 6.2], [7.64, 4.5, 2.23], [5.63, 8.26, 4.92], [9.98, 4.52, 0.91], [3.19, 8.66, 2.74], [4.25, 1.88, 6.6], [6.2, 10.83, 2.03], [8.59, 10.55, 0.51], [6.54, 8.75, 7.35], [7.27, 6.54, 5.58], [0.93, 10.53, 3.71], [6.17, 7.8, 9.81], [2.51, 0.22, 5.59], [1.77, 4.6, 3.95], [6.42, 1.38, 3.69], [7.75, 9.87, 9.4], [8.8, 4.79, 5.96], [2.59, 3.25, 2.25], [5.05, 4.13, 2.12], [1.49, 5.58, 8.18], [5.55, 10.72, 5.93], [7.23, 5.68, 9.99], [10.69, 8.58, 7.71], [9.95, 9.02, 10.2], [9.07, 6.67, 2.14], [3.8, 3.55, 10.95], [0.95, 9.22, 5.92], [9.78, 0.31, 9.53], [8.53, 7.56, 8.54], [10.87, 3.25, 5.63], [7.74, 8.08, 3.64], [1.77, 10.4, 1.49], [3.03, 6.71, 4.26], [2.47, 8.3, 0.36], [1.91, 8.32, 7.92], [9.84, 2.52, 10.72], [8.62, 2.6, 4.53], [2.81, 2.54, 4.51]], "P": [[6.71, 7.29, 4.38], [2.89, 9.35, 1.41], [2.11, 5.7, 4.99], [9.05, 10.28, 10.17]], "Si": [[5.15, 0.28, 0.95], [10.04, 7.87, 8.99], [0.89, 5.59, 9.66], [5.39, 9.16, 6.3], [9.19, 2.09, 9.26], [6.25, 4.66, 3.02], [3.97, 3.14, 1.4], [5.58, 1.0, 6.8], [2.8, 1.78, 5.95], [9.58, 3.85, 4.9], [9.29, 10.43, 2.01], [7.21, 8.45, 8.76], [1.05, 10.7, 5.3], [7.23, 4.45, 8.9], [0.06, 2.05, 6.69], [7.05, 2.43, 4.74], [9.18, 5.09, 2.17], [4.47, 4.37, 9.71]]}}, "density": {"method": "The volume that VASP's r²SCAN+rVV10 gave after the learned potential's quench.", "known_error": "It was 4% from the measured density (root mean square) in 45 oxide glasses and dense films.", "g_per_cm3": 2.25}, "thermal_conductivity": {"method": "Calculated by the harmonic theory of Allen and Feldman, in r²SCAN+rVV10 without spin, by our plane-wave PAW DFT code. That relaxed the cell's atoms again at its volume, to 0.003 eV/Å, and found its force constants by perturbation theory, at 500 eV and Γ. They were interpolated to 4×4×4 wavevectors, with the long-ranged forces of the Born charges. A mode's diffusivity sums its couplings to the others by the heat flux, and we gave that sum's delta function a Gaussian's standard deviation of 1.7 meV, which is four spacings of the lower half of the modes. The modes have Bose–Einstein statistics, and the structure is frozen at every temperature. Anharmonicity, the long free paths of sound waves, any electrons' heat and a film's interfaces are left out.", "known_error": "It usually reads low, and it failed its check on films. For about 55 bulk oxide glasses at room temperature, it gave a median 0.8 of the measured value, and 0.65 to 1.1 for eight in ten. About a quarter of those were measured as diffusivities, which we multiplied by our own heat capacities. For 19 oxide and nitride films the median was 0.8 too, but that range was 0.5 to 1.6, and it predicted the changes between one laboratory's films no better than assuming none. In–Zn and In–Ga–Zn oxides read 0.45 to 0.75, and no oxide of Hf or Zr could be checked. Other temperatures are nearly unchecked, and the cold values can be much lower still, as Si₃N₄'s was at 100 K.", "at_300_k_w_per_m_k": 0.781, "along_x_y_and_z_at_300_k_w_per_m_k": [0.752, 0.789, 0.803], "by_temperature_w_per_m_k": {"100 K": 0.394, "150 K": 0.54, "200 K": 0.644, "250 K": 0.722, "300 K": 0.781, "400 K": 0.868, "500 K": 0.925, "600 K": 0.965}}, "dielectric_response": {"method": "Perturbation theory in r²SCAN+rVV10 by our DFT code, on a shifted 2×2×2 mesh, with the ions' part from the harmonic modes at Γ. One soft mode can dominate that part in a cell.", "known_error": "These weren't themselves checked against measurements. In 356 oxide cells both constants were a median 2% above those of a method in VASP, whose static constant erred by about 25% against measured oxides. That one was 1.6 to 1.8 times too high for five of nine films with much La or Zr, and only 0.4 to 0.6 of the four highest measured constants, those of Nb₂O₅, SrTa₂O₆, LaLuO₃ and a bismuth borate.", "electronic_dielectric_constant": 2.23, "static_dielectric_constant": 3.99, "mean_born_charges_e": {"B": 2.34, "O": -1.59, "P": 3.53, "Si": 3.31}}, "run_times": ["r²SCAN+rVV10 relaxation, perturbation theory with a field and Allen–Feldman sums in our DFT code (103 atoms): 435 s on 16 vCPUs (AMD EPYC)."]}